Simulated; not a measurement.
{"property": "migration barrier of a dopant or an impurity", "host": "ZnSe", "host_structure": "zinc-blende", "guest": "Ti", "defect": "interstitial Ti", "charge": 2, "unpaired_electrons": 2, "choice_of_charge": "A rough first look in r²SCAN tried the charges +4, +3, +2, +1 and 0, and set aside 0, for which it had no lowest form that held its carriers. This one was taken as the lowest of the rest over part of the gap. It needn't be the stable one at a given Fermi level.", "definition": "The highest point of the lowest path that was found on which the guest can travel without end in at least one direction, counted from the defect's lowest form (a form is a relaxed local minimum), at a fixed charge and spin. As for diffusion in equilibrium, the path needn't pass through that form, though a guest that starts there has to get out of it first. The guest may take a host atom's site while that atom stays beside it (within 3.3 Å for the lowest form, unless the path has a lower one, and about 4.7 Å on the way, or 0.3 Å more in the larger cell). It leaves out the energy to form the defect, and any trapping at others.", "method": "Plane-wave PAW DFT in our DFT code, on the host's r²SCAN lattice, with the supercell fixed and all atoms free. Forms were relaxed from many starts and joined by climbing-image elastic bands, in r²SCAN at 420 eV, in 64 sites with 2×2×2 k-points. The search then went on from its low forms and hops in 128 sites with one mean-value k-point. In all it took 80 relaxations and 35 bands in r²SCAN. r²SCAN's barrier is from single points on the deciding structures, at 520 eV with 2×2×2 k-points. HSE06's adds to each of those the change from r²SCAN to HSE06 in the 64-site cell, where both relaxed the forms and the bands. HSE06 had no search of its own. The number of unpaired electrons was held, and a path on which it changes could be lower. A charged cell has a uniform background, and no correction, which would nearly cancel in a barrier. There is no zero-point, thermal, spin–orbit or added dispersion term.", "known_errors": "Against measured barriers of interstitials, r²SCAN missed 13 in covalent semiconductors, mostly silicon, by 0.11 eV on average (at worst 0.75 too low); 5 of H, Li and He in TiO₂, SnO₂ and In₂O₃ by 0.42 eV on average (at worst 1.15 too low); and 10 loosely measured ones, most in nitrides, by 0.43 eV on average (at worst 1.15 too low). HSE06 did about as well. None was of a halogen or in HfO₂, ZrO₂ or Al₂O₃, and a measured barrier can include trapping or be along a harder direction. The search can miss a lower form or path. A second one, with other random starts and twice the effort, moved 3 of 97 barriers by over 0.1 eV. VASP, on the same structures, came within 0.02 eV of 18 r²SCAN barriers of closed-shell defects in hosts with a gap, on average, and 0.11 at worst.", "doubts": ["Some of these results are doubtful; see the notes after them."], "migration_barrier_eV": {"r2SCAN": 1.35, "HSE06": null}, "r2SCAN_barrier_is_for_travel": "in all three dimensions", "why_null": {"HSE06": "The runs for its lowest form or its highest saddle gave no result."}, "directions": {"about": "These are r²SCAN's as relaxed, and those by extent count from form A. Directions and planes are in the conventional cell, and stand for their equivalents, which together may span more dimensions than one path does. All but the lowest had a lighter search, and so are upper bounds.", "r2SCAN_barriers_by_extent_of_travel_eV": {"in all three dimensions": 1.34}}, "path": {"about": "Structures and energies here are r²SCAN's as relaxed, before the final single points, and energies count from form A. A letter stands for all of a form's copies by symmetry, and a hop may be taken either way. Up to five of the lowest forms are listed, with those on the path. Other atoms than those named may lie well off their sites.", "forms": {"A": {"r2SCAN_energy_eV": 0.0, "is": "Ti between the sites. Nearest to the guest are 4 Zn at 2.72 to 2.77 Å and 6 Se at 2.76 to 2.82 Å."}, "B": {"r2SCAN_energy_eV": 0.47, "is": "Ti between the sites. Nearest to the guest are 4 Se at 2.54 Å and 6 Zn at 2.99 to 3.00 Å."}, "C": {"r2SCAN_energy_eV": 0.55, "is": "Ti on a site of Zn, with a displaced Zn atom 2.8 Å from it. Nearest to the guest are 4 Se at 2.53 to 2.60 Å and 1 Zn at 2.82 Å."}, "D": {"r2SCAN_energy_eV": 0.98, "is": "Ti on a site of Zn, with a displaced Zn atom 2.7 Å from it. Nearest to the guest are 4 Se at 2.53 to 2.54 Å and 1 Zn at 2.74 Å."}}, "hops": [{"hop": 1, "between": ["A", "C"], "largest_moves": "Zn by 2.6 Å and Ti by 2.4 Å", "r2SCAN_energies_along_it_eV": [-0.01, 0.04, 0.49, 0.79, 0.98, 0.99, 1.13, 1.34, 0.97, 0.64, 0.55], "is_the_highest": true, "its_moments_or_occupations_change_on_the_way": true}], "a_sequence_of_hops_that_repeats": [1, 1], "at_the_highest_saddle": "Nearest to the guest are 3 Se at 2.54 to 2.59 Å."}, "r2SCAN_as_relaxed_by_sites_in_the_supercell_eV": {"64": 1.41, "128": 1.34, "64, for the larger cell's form and saddle": 1.39}, "structures": {"about": "The cells are the host's r²SCAN ones. The atoms are those within 4.5 Å of the guest, in Å from it, as r²SCAN relaxed them. The saddle needn't lie beside the lowest form.", "space_group": "F-43m (216)", "conventional_cell_ang": [[5.666, 0.0, 0.0], [0.0, 5.666, 0.0], [0.0, 0.0, 5.666]], "supercell_ang": [[0.0, 11.332, 11.332], [11.332, 0.0, 11.332], [11.332, 11.332, 0.0]], "lowest_form": ["Ti 0.00 0.00 0.00", "Zn 1.58 -1.59 -1.55", "Zn 1.58 1.54 1.58", "Zn -1.55 -1.58 1.58", "Se -2.76 0.01 -0.01", "Se -0.01 2.76 -0.01", "Zn -1.60 1.59 -1.61", "Se -0.01 0.00 -2.77", "Se 0.00 0.00 2.81", "Se 2.81 0.00 0.00", "Se 0.00 -2.82 0.00"], "highest_saddle": ["Ti 0.00 0.00 0.00", "Se 0.76 -0.88 -2.26", "Se -2.27 -0.86 0.79", "Se 0.86 2.27 0.90", "Zn 2.13 -2.32 -0.83", "Zn -0.85 -2.30 2.16", "Zn 2.26 0.52 2.31", "Zn -0.69 3.30 -0.65", "Se -2.05 1.88 -2.02", "Se 3.45 -0.79 0.65", "Se 0.62 -0.80 3.51", "Se 0.65 -3.59 0.68", "Zn 2.13 0.63 -3.60", "Zn -3.63 0.63 2.16", "Zn -0.77 -2.26 -3.58", "Zn -3.60 -2.25 -0.73", "Zn 2.31 3.57 -0.75", "Zn -0.79 3.57 2.35"]}, "notes_on_the_results": {"doubts": ["The search reached its limit of time before it had tried every likely hop, so a lower path is likelier than usual."]}, "warnings_in_any_run_including_those_set_aside": {"cutoff_below_recommended": "The cutoff of 420 eV is below the recommended 500 eV.", "changed_orbitals": "An atom's p, d or f electrons moved to other orbitals or atoms between two SCF runs.", "neb_electronic_states": "The barrier may be based on energies from two different electronic states.", "neb_end_point": "The last end point has a residual force of 0.131 eV/Å, so the barrier from this end point is underestimated."}, "run_times": ["a first look at one charge, with several r²SCAN relaxations side by side, in our DFT code (65 atoms): 2,356 s on 16 vCPUs (AMD EPYC).", "a stretch of the search, which is many r²SCAN relaxations and elastic bands, in our DFT code, 7 runs (65 to 129 atoms): 6,187 to 7,585 s each on 32 vCPUs (AMD EPYC).", "r²SCAN single point, in our DFT code, 4 runs (65 atoms): 44 to 147 s each on 16 vCPUs (AMD EPYC).", "r²SCAN single point, at the higher cutoff and on the finer mesh, in our DFT code, 4 runs (129 atoms): 598 to 862 s each on 16 vCPUs (AMD EPYC).", "relaxations in r²SCAN and then in HSE06, in our DFT code (65 atoms): 688 s on 16 vCPUs (AMD EPYC).", "relaxations in r²SCAN and then in HSE06, in our DFT code (65 atoms): 771 s on 32 vCPUs (AMD EPYC).", "elastic bands in r²SCAN and then in HSE06, with their ends' relaxations, in our DFT code, 6 runs (65 atoms): 1,778 to 3,725 s each on 32 vCPUs (AMD EPYC, Intel Xeon)."]}